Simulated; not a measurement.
{"formula": "Na2BaThF8", "space_group": "C2", "property": "electric field gradients and quadrupole couplings", "method": {"name": "r²SCAN", "program": "dft", "known_error": "In our tests on 74 crystals, 83 quadrupole couplings of various elements lay typically 10% from the measured ones, and within 25% four times in five, though small ones can be far off."}, "notes": ["The gradients are for atoms at rest. Vzz is the tensor's principal value of largest size. A coupling is the size of eQVzz/h, for the isotope's tabulated quadrupole moment Q (Stone, IAEA, INDC(NDS)-0833, 2021). A site's number counts its element's sites in the structure's order.", "Spin–orbit coupling is left out, which can move the gradients at and beside Th. In our tests it moved some heavy elements' by next to nothing, and Bi's in Bi₂Se₃ by over half.", "We haven't compared a gradient at Th with measurement, so the known error doesn't cover it.", "The remaining notes are on the crystal's structure and ground state.", "The gap of a halide in r²SCAN is typically 25 to 35% too narrow, by our tests.", "With spin–orbit coupling a gap in r²SCAN is usually too narrow, so it needn't be nearer the real one than the gap without."], "caution": "Some of these results are doubtful; see the notes after them.", "structure": {"cell": {"a": 7.632, "b": 11.867, "c": 5.652, "beta": 130.31}, "sites": [["Na", "2a", 0, 0, 0], ["Na", "2b", 0, 0.1818, 0.5], ["Ba", "2a", 0, 0.4608, 0], ["Th", "2b", 0, 0.721, 0.5], ["F", "4c", 0.1272, 0.8686, 0.8481], ["F", "4c", 0.18, 0.2958, 0.4041], ["F", "4c", 0.2246, 0.576, 0.5157], ["F", "4c", 0.2315, 0.6306, -0.0135]], "relaxed_in": "r²SCAN", "starting_structure": "a calculated one from the Alexandria database"}, "values": {"sites": {"Na1": {"Vzz_1e21_V_per_m2": 0.47, "asymmetry": 0.61, "Vzz_axis": "at 57° to its shortest bond (to F)", "isotope": "23Na", "quadrupole_coupling_size_MHz": 1.18, "highest_NQR_line_MHz": 0.624}, "Na2": {"Vzz_1e21_V_per_m2": 0.79, "asymmetry": 0.97, "isotope": "23Na", "quadrupole_coupling_size_MHz": 1.99, "highest_NQR_line_MHz": 1.14}, "Ba": {"Vzz_1e21_V_per_m2": 7.9, "asymmetry": 0.48, "isotope": "137Ba", "quadrupole_coupling_size_MHz": 45.1, "highest_NQR_line_MHz": 23.4}, "Th": {"Vzz_1e21_V_per_m2": 25.4, "asymmetry": 0.16, "isotope": "229Th", "quadrupole_coupling_size_MHz": 1909, "highest_NQR_line_MHz": 570}, "F1": {"Vzz_1e21_V_per_m2": 2.74, "asymmetry": 0.2}, "F2": {"Vzz_1e21_V_per_m2": 2.24, "asymmetry": 0.89}, "F3": {"Vzz_1e21_V_per_m2": 2.27, "asymmetry": 0.28}, "F4": {"Vzz_1e21_V_per_m2": 2.3, "asymmetry": 0.32}}}, "ground_state": {"method": "r²SCAN", "program": "dft", "energy_above_hull_meV_per_atom": 13, "magnetic_order": "none"}, "notes_on_the_results": {"notes": ["Where the asymmetry is near 1, Vzz's sign and axis say little.", "The remaining notes are on the crystal's structure and ground state.", "The crystal's relaxation moved far from the starting structure."]}, "run_times": {"this_property": ["r²SCAN single point with electric field gradients (12 atoms, 200 k-points): 37 s on 4 vCPUs (Intel Xeon)."]}}